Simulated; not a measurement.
{"formula": "Mn6O5F7", "space_group": "P1", "property": "refractive index and optical absorption", "method": {"name": "r²SCAN+U by independent particles, moved to HSE06's gap, without excitons, local fields, phonons or spin–orbit coupling", "program": "dft", "known_error": "We have no test on magnets, and in our tests on 54 other crystals with direct gaps over 1.2 eV, it missed the refractive index measured below the gap by 3% on average."}, "notes": ["The onsets share the error of HSE06's gap. In our tests on 44 magnetic insulators of 3d metals, HSE06 missed the measured gap, mostly an edge of absorption, by 0.7 eV on average, and was usually too wide.", "The remaining notes are on the crystal's structure and ground state.", "In our tests on five chlorides and bromides, the gap in r²SCAN with a U was up to 1.5 eV too narrow. We have tested no fluoride, whose gap may be several eV too narrow.", "r²SCAN+U can choose the wrong magnetic order, or give one to a crystal that really has none."], "caution": "Some of these results are doubtful; see the notes after them.", "values": {"refractive_index_at_long_wavelengths": 2.07, "electronic_permittivity": 4.27, "refractive_index_at_589_nm": 2.39, "refractive_index_at_589_nm_by_polarisation": {"at 30° from a": 1.96, "at 19° from c": 2.46, "at 32° from b": 2.7}, "birefringence_at_long_wavelengths": 0.442, "birefringence_at_589_nm": 0.743, "abbe_number": null, "onset_of_direct_absorption_at_1_per_μm_eV": 2.21, "onset_above_band_gap_eV": 0.2, "onset_of_direct_absorption_at_10_per_μm_eV": 2.49, "direct_absorption_at_589_nm_per_μm": 0.45, "efficiency_of_an_ideal_solar_cell_0.5_μm_thick_by_direct_absorption_percent": 17.8}, "structure": {"cell": {"a": 4.731, "b": 5.68, "c": 7.786, "alpha": 85.39, "beta": 86.11, "gamma": 84.27}, "sites": [["Mn", "1a", 0, 0, 0], ["Mn", "1a", 0.0113, 0.6765, 0.3167], ["Mn", "1a", 0.021, 0.334, 0.6511], ["Mn", "1a", 0.5267, 0.1532, 0.3304], ["Mn", "1a", 0.5338, 0.837, 0.642], ["Mn", "1a", 0.6029, 0.511, 0.991], ["O", "1a", 0.3208, 0.1243, 0.5536], ["O", "1a", 0.7309, 0.1979, 0.1144], ["O", "1a", 0.7309, 0.8737, 0.4256], ["O", "1a", 0.7344, 0.5527, 0.7397], ["O", "1a", 0.8576, 0.7206, 0.1015], ["F", "1a", 0.1825, 0.2823, 0.8885], ["F", "1a", 0.2155, 0.6228, 0.532], ["F", "1a", 0.2585, 0.9502, 0.2143], ["F", "1a", 0.3162, 0.8069, 0.8725], ["F", "1a", 0.3204, 0.4557, 0.2272], ["F", "1a", 0.8085, 0.0518, 0.76], ["F", "1a", 0.8294, 0.3674, 0.4293]], "relaxed_in": "r²SCAN+U (U = 1.7 eV on Mn)", "starting_structure": "a calculated one from the Materials Project"}, "ground_state": {"method": "r²SCAN+U", "program": "dft", "energy_above_hull_meV_per_atom": 45, "magnetic_order": "antiferromagnetic"}, "notes_on_the_results": {"notes": ["Every transition is moved up by 1.27 eV, which makes the least direct gap 2.04 eV, as in HSE06. The band gap in HSE06 is 2.01 eV, and without phonons nothing is absorbed between the two.", "The transition across r²SCAN+U's least direct gap is weak: its Kane energy 2|p|²/m is 0.01 eV, as a mean over polarisations. No transition at that point up to 3.0 eV higher has a mean Kane energy of 1 eV.", "Some polarisation reaches 1 per μm at 2.07 eV, and at 2.46 eV all of them do, a spread of 0.39 eV. The first polarisation lies at 41° from b and the last at 20° from a, 89° apart.", "Up to 9 eV, the mean ε₂, smoothed by 0.1 eV, has peaks of 4.5 at 2.6 eV, 3.3 at 3.4 eV, 1.8 at 4.2 eV and 3.2 at 7.0 eV.", "Light of 589 nm lies above the direct gap, so the index there is the real part of a complex one, which we haven't tested and which can change fast with the wavelength. The mean index rises by 0.7202 from 656 to 486 nm, for an Abbe number of 1.9, which doesn't count, since the crystal absorbs at or near those wavelengths.", "Sunlight (AM1.5G) offers 14.4 mA/cm² above the band gap of 2.01 eV, of which a film 500 nm thick on a mirror, with no reflection at its front, absorbs 11.3. With only the radiative loss of a perfect absorber with that gap, a film's efficiency would be 17.8%. That is as uncertain as the absorption near the edge.", "The shift exceeds the gap that it corrects, so the strength of the absorption near the edge is uncertain. Where that absorption is strong, the index is uncertain too, even at long wavelengths. In a magnet one shift for all transitions is crude, and those within an ion's own shell, which colour many such crystals, are missing.", "The remaining notes are on the crystal's structure and ground state.", "Another structure of this formula, one from the Materials Project in space group C2, lies 7 meV per atom below the crystal."]}, "run_times": {"this_property": ["HSE06 single point with band energies (36 atoms, 18 k-points, bands at 6 k-points, spin-polarised): 4.0 min on 16 vCPUs (Intel Xeon).", "r²SCAN+U single point with independent-particle optics (36 atoms, 96 k-points, 324 bands, k·p interpolation between the k-points, spin-polarised): 16 min on 16 vCPUs (Intel Xeon).", "r²SCAN+U single point with independent-particle optics (36 atoms, 96 k-points, 1 k-point for the optics, 105 empty bands, spin-polarised): 6.4 min on 16 vCPUs (Intel Xeon).", "Together these used 7.0 vCPU-hours."]}}